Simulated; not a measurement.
{"formula": "YbP5", "space_group": "P2_1/m", "property": "plasma frequency and Fermi velocity", "method": {"name": "r²SCAN", "program": "The DFT code and BoltzTraP2 26.3.1", "known_error": "In our tests on 28 metals, its plasma frequencies missed the measured ones by 13% in the median and were mostly too high, most of all in the magnets Fe and FeSn, at 1.7 and 2.6 times the measured."}, "notes": ["BoltzTraP2 interpolated the bands from 2532 irreducible k-points. The sums over the Fermi surface are at 300 K, without spin–orbit coupling. The plasma frequency is Drude's, unscreened. All electrons are taken to have one mean free path λ, which isn't calculated. Correlations that make electrons heavier are left out.", "These are the figures of the magnetic order that is given, and can change much with that order.", "The remaining notes are on the crystal's structure and ground state.", "r²SCAN binds trivalent Yb too weakly, by about 0.6 eV for each Yb atom beyond its usual error, and divalent YbCl₂ by 0.4, in our tests against measurement. It also puts Yb's filled 4f levels too high, which narrows the gap of a compound of divalent Yb or closes it.", "r²SCAN can give a metal moments that are too large, or that the real one lacks, and can choose the wrong order."], "caution": "The crystal's structure or ground state is in some doubt; see the notes after the results.", "values": {"plasma_frequency_eV": 1.1, "rms_fermi_velocity_1e5_m_per_s": 1.13, "resistivity_times_mean_free_path_1e-16_ohm_m2": 69.9, "lowest_plasma_frequency_eV": 0.88, "highest_plasma_frequency_eV": 1.44, "resistivity_times_mean_free_path_along_best_axis_1e-16_ohm_m2": 47.3, "resistivity_times_mean_free_path_along_worst_axis_1e-16_ohm_m2": 107}, "structure": {"cell": {"a": 4.922, "b": 9.447, "c": 5.355, "beta": 103.96}, "sites": [["Yb", "2e", 0.0208, 0.25, 0.3636], ["P", "2e", 0.2751, 0.25, 0.9135], ["P", "4f", 0.2969, 0.5428, 0.4032], ["P", "4f", 0.3846, 0.5943, 0.0336]], "relaxed_in": "r²SCAN", "starting_structure": "a calculated one from the Materials Project"}, "ground_state": {"method": "r²SCAN", "program": "dft", "energy_above_hull_meV_per_atom": 13, "magnetic_order": "antiferromagnetic"}, "notes_on_the_results": {"notes": ["The plasma frequency is 1.44 eV at 2° from a, 0.89 at 2° from the normal to the ab plane and 0.88 along b, with a root mean square of 1.10. On their own k-mesh, these sums have 0.73 states per eV and atom at the Fermi level.", "The resistivity times λ is 47.3 × 10⁻¹⁶ Ω m² along a, 80.2 along b and 107 normal to the ab plane, with a harmonic mean of 69.9.", "The remaining notes are on the crystal's structure and ground state.", "Another structure of this formula, one from the Materials Project in space group P2_1, lies 13 meV per atom below the crystal."]}, "run_times": {"this_property": ["r²SCAN single point with band energies, 17 runs (24 atoms, 192 k-points, spin-polarised): from 1.8 min (bands at 55 k-points) to 4.8 min (bands at 362 k-points) on 16 vCPUs (AMD EPYC), summing to 63 min.", "BoltzTraP2, band interpolation and Boltzmann transport, 5 runs (24 atoms, 16 bands): from 3 s (55 irreducible k-points) to 30 s (2,532 irreducible k-points) on 4 vCPUs, summing to 51 s.", "Together these used 17 vCPU-hours."]}}